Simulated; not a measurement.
{"formula": "Zr2Fe2Zn", "space_group": "Immm", "property": "magnetic moments under pressure", "method": {"name": "r²SCAN, from cells of slightly less and more volume with the shape and atoms relaxed, at 0 K", "program": "dft", "known_error": "In our tests of r²SCAN on three strongly magnetic metals, the net moment's fall with pressure was within 12% of the measured one in two of them, but three times too small in YFe₂, and in 29 crystals whose d ln m/d ln V was 1 or more, another meta-GGA found no magnetic order in half, and typically differed by a factor of two in the rest."}, "notes": ["The remaining notes are on the crystal's structure and ground state.", "r²SCAN puts the magnetic metals Cr, Fe and Co too low in energy beside many of their compounds, so one that has been made can seem unstable, most of all where that element is among its competing phases.", "r²SCAN can give a metal moments that are too large, or that the real one lacks, and can choose the wrong order."], "values": {"log_moment_slope_with_log_volume": 1.63, "hydrostatic_bulk_modulus_GPa": 117}, "structure": {"cell": {"a": 4.02, "b": 5.307, "c": 7.753}, "sites": [["Zr", "4i", 0, 0, 0.2952], ["Fe", "4g", 0, 0.2879, 0], ["Zn", "2b", 0, 0.5, 0.5]], "relaxed_in": "r²SCAN", "starting_structure": "a calculated one from the Alexandria database"}, "ground_state": {"method": "r²SCAN", "program": "dft", "energy_above_hull_meV_per_atom": 180, "magnetic_order": "antiferromagnetic"}, "notes_on_the_results": {"notes": ["With 2% less and more volume (steps of 0.02 in ln V), and the shape and atoms relaxed, in the same magnetic order, the pressure changes by +2.43 and −2.24 GPa, which is a bulk modulus of 117 GPa. Each 1% of volume changes a by 0.23%, b by 0.39% and c by 0.38%.", "The integral of the spin density's size, which is 1.10 μB per atom, changes by −3.29% when squeezed and by +3.22% when stretched, so d ln m/d ln V is 1.63."]}, "run_times": {"this_property": ["r²SCAN relaxation in a fixed cell, 6 runs (10 atoms, 540 k-points, spin-polarised): from 26 s (3 steps) to 35 s (4 steps) on 16 vCPUs (Intel Xeon), summing to 2.9 min."]}}